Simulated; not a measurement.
{"material": "CdI₂-type ZnBr₂ on PtSe₂, parallel", "series": ["One layer on PtSe₂, parallel, on a common lattice: the upper layer changes", "CdI₂-type ZnBr₂ on one layer, parallel, on a common lattice: the lower layer changes"], "method": "Plane-wave PAW DFT in VASP, with static nuclei and a dipole correction, for a free-standing stack. It's relaxed in r²SCAN+rVV10 at 480 eV and 12×12 k-points, and again in each of rev-vdW-DF2, optB86b-vdW and LDA, on that method's own lattice. The layers are strained to one lattice, at which their tensions cancel, so there is no moiré. HSE06-D3(BJ) gives single points on the r²SCAN+rVV10 structures, at 350 eV and 9×9 k-points. Levels are generalised Kohn–Sham ones, on the mesh and the lines of symmetry, or for HSE06 on its mesh and at the main method's edges and valleys. Spin–orbit coupling is left out unless it's named, and starts with spin were tried in r²SCAN+rVV10. Each layer's type of structure is assumed, and it may never have been made in that form. The whole upper layer is shifted along the cell's long diagonal, and at each shift only its mean place in the plane is held. Each stacking keeps its symmetry, which in the hollows is threefold. Barriers and stresses are read from a Fourier series through those energies and slopes. Real bilayers switch by moving their walls, so the barrier gives no coercive field. The FFT grids are set by hand, so that compared runs share them, and VASP warns wherever one is under its accurate size.", "definitions": "In the eclipsed stacking the facing anions lie over each other, and the hollow ones are a third and two thirds of the cell's long diagonal from it. A stacking's letters are its planes' sites from the bottom, with capitals for the anions and a space between layers. Two layers are parallel if the sites run the same way from the first plane of each to its second. The binding energy is against the layers alone on the same lattice, per area of one interface, and a spacing is between the facing planes of atoms. The potential's step is the electrostatic potential in the vacuum above less that below, and so is positive where the dipole points up. An electron's vacuum level is that much higher below than above. The polarisation is the dipole per area, which is ε₀ times the step. The moved electrons are those that cross the middle of a gap as the layers are put together.", "known_errors": ["Against measurements, r²SCAN+rVV10's mean absolute error, as a share of their mean, is 16% for the steps of BN's and four dichalcogenides' parallel stacks of 2 to 6 layers (chiefly Wang et al., arXiv:2108.07659, and Cao et al., arXiv:2407.20303; 14 values, mostly too low; 18% in changes between like cases, with 13 of 16 the right way; mark met); 2.8% for a BN bilayer's steps up to 1.7 GPa (arXiv:2609.30491; 5 values, mostly too high; 13% in changes between like cases, with 10 of 10 the right way; mark met); 6% for the splittings at K between the layers of WSe₂ (2 values; 36% in changes between like cases, with 1 of 1 the right way; mark met); 7% for bilayers' shear modes (10 values, mostly too low; 29% in changes between like cases, with 4 of 4 the right way; mark met); 6% for their breathing modes (7 values, mostly too low; 48% in changes between like cases, with 5 of 5 the right way; mark met); 51% for a shear wall's width in WS₂ (Weston et al., arXiv:1911.12664, who don't define it; 1 value, too high; mark missed); 0.3% for hexagonal layers' lattice constants, against their bulk crystals' (11 values, mostly too high; 2.2% in changes between like cases, with 53 of 53 the right way; mark met); 1.6% for the distances between layers' middles, against their bulk crystals' (13 values, mostly too high; 3.4% in changes between like cases, with 67 of 67 the right way; mark met). The marks are our own, and were set beforehand.", "Barriers and binding energies weren't checked against measurements. In an early sample of these bilayers, the bridge's energy differs from the RPA's by 6% (40 cases, and 30% at worst) in r²SCAN+rVV10, and by 77% (40 cases, mostly above, and 124% at worst) in HSE06-D3(BJ). Neither the RPA nor HSE06-D3(BJ) has its own spacings, on which that energy depends steeply.", "The LDA has no long-range dispersion. Its binding energies in an early sample of bilayers differ from r²SCAN+rVV10's by 34% (144 cases, mostly below, and 50% at worst).", "In an early sample, Quantum ESPRESSO differs from VASP by 7% (47 cases, mostly below, and at worst −9.9 against +1.9 mV) in the step, and 11% (56 cases, mostly below, and 18% at worst) in the bridge's energy. Each such percentage is the sum of the differences' sizes over the sum of the values'. A later case can differ by more than the sample's worst.", "A Janus layer's own step differs between the codes through Quantum ESPRESSO's potentials, which were made for PBE. In one MoSSe layer its step is 11% under VASP's with PseudoDojo's and 5% over with SG15's, while harder potentials move VASP's by under 2%.", "Band edges and gaps weren't checked against measurements. These methods' gaps, HSE06's included, are usually under a free layer's quasiparticle gap."], "layers_from_the_bottom": [{"layer": "PtSe₂", "structure": "octahedral (T)", "r²SCAN+rVV10": {"own_lattice_constant_A": 3.687, "strain_percent": 0.36, "size_of_its_own_step_V": 0.0}}, {"layer": "CdI₂-type ZnBr₂", "structure": "octahedral (T)", "r²SCAN+rVV10": {"own_lattice_constant_A": 3.724, "strain_percent": -0.63, "size_of_its_own_step_V": 0.0}}], "symmetry": "The two hollow stackings aren't related by symmetry, so they can differ in energy, and their dipoles needn't be opposite.", "lattice_constant_A": {"r²SCAN+rVV10": 3.701, "rev-vdW-DF2": 3.725, "optB86b-vdW": 3.719, "LDA": 3.669}, "binding_energy_in_the_lower_hollow_meV_per_A2": {"r²SCAN+rVV10": 15.12, "LDA": 9.52}, "stackings": {"first hollow": {"sites": "AbC AbC", "spacing_A": {"r²SCAN+rVV10": 3.229, "rev-vdW-DF2": 3.127, "optB86b-vdW": 3.131, "LDA": 2.999}, "potential's_step_mV": {"r²SCAN+rVV10": 211.8, "rev-vdW-DF2": 231.8, "optB86b-vdW": 228.8, "LDA": 289.2, "HSE06-D3(BJ)": 181.3}, "upward_force_left_on_the_upper_layer_eV_per_A_per_cell": {"HSE06-D3(BJ)": -0.085}, "electrons_moved_up_1e12_per_cm2": {"r²SCAN+rVV10": [-5.52]}, "shear_mode_of_rigid_layers_per_cm": {"r²SCAN+rVV10": 13.4, "optB86b-vdW": 14.5, "LDA": 15.6}, "breathing_mode_of_rigid_layers_per_cm": {"r²SCAN+rVV10": 25.0, "rev-vdW-DF2": 25.3, "optB86b-vdW": 25.5, "LDA": 25.4}, "gap_eV": {"r²SCAN+rVV10": 1.61, "rev-vdW-DF2": 1.35, "rev-vdW-DF2 with spin–orbit coupling": 1.155, "optB86b-vdW": 1.364, "LDA": 1.385, "HSE06": 1.96}, "valence_and_conduction_edges_against_the_vacuum_above_eV": {"r²SCAN+rVV10": [-5.787, -4.177], "rev-vdW-DF2": [-5.672, -4.322], "rev-vdW-DF2 with spin–orbit coupling": [-5.476, -4.321], "optB86b-vdW": [-5.624, -4.26], "LDA": [-5.599, -4.213], "HSE06": [-5.95, -3.991]}, "their_places": {"r²SCAN+rVV10": ["0.10 of the way from Γ to K, with 100% and 0% on the layers from the bottom", "0.44 of the way from Γ to M, with 98% and 2% on the layers from the bottom"], "rev-vdW-DF2 with spin–orbit coupling": ["Γ, with 100% and 0% on the layers from the bottom", "0.44 of the way from Γ to M, with 97% and 3% on the layers from the bottom"], "HSE06": ["Γ, with 100% and 0% on the layers from the bottom", "0.44 of the way from Γ to M, with 98% and 2% on the layers from the bottom"]}}, "second hollow": {"sites": "AbC BcA", "energy_over_the_first_hollow_meV_per_cell": {"r²SCAN+rVV10": -4.49, "rev-vdW-DF2": -0.98, "optB86b-vdW": -0.98, "LDA": -4.05, "HSE06-D3(BJ)": 0.22}, "spacing_A": {"r²SCAN+rVV10": 3.236, "rev-vdW-DF2": 3.158, "optB86b-vdW": 3.165, "LDA": 3.036}, "potential's_step_mV": {"r²SCAN+rVV10": 153.3, "rev-vdW-DF2": 165.9, "optB86b-vdW": 164.2, "LDA": 196.8, "HSE06-D3(BJ)": 128.1}, "upward_force_left_on_the_upper_layer_eV_per_A_per_cell": {"HSE06-D3(BJ)": -0.081}, "electrons_moved_up_1e12_per_cm2": {"r²SCAN+rVV10": [-3.97]}, "shear_mode_of_rigid_layers_per_cm": {"r²SCAN+rVV10": 13.9, "optB86b-vdW": 14.0, "LDA": 15.1}, "breathing_mode_of_rigid_layers_per_cm": {"r²SCAN+rVV10": 26.7, "rev-vdW-DF2": 27.3, "optB86b-vdW": 27.2, "LDA": 28.5}, "gap_eV": {"r²SCAN+rVV10": 1.608, "rev-vdW-DF2": 1.343, "rev-vdW-DF2 with spin–orbit coupling": 1.149, "optB86b-vdW": 1.357, "LDA": 1.398, "HSE06": 1.957}, "valence_and_conduction_edges_against_the_vacuum_above_eV": {"r²SCAN+rVV10": [-5.841, -4.233], "rev-vdW-DF2": [-5.73, -4.387], "rev-vdW-DF2 with spin–orbit coupling": [-5.535, -4.385], "optB86b-vdW": [-5.682, -4.325], "LDA": [-5.702, -4.304], "HSE06": [-6.0, -4.042]}, "their_places": {"r²SCAN+rVV10": ["0.10 of the way from Γ to K, with 100% and 0% on the layers from the bottom", "0.44 of the way from Γ to M, with 98% and 2% on the layers from the bottom"], "rev-vdW-DF2 with spin–orbit coupling": ["Γ, with 100% and 0% on the layers from the bottom", "0.44 of the way from Γ to M, with 97% and 3% on the layers from the bottom"], "HSE06": ["Γ, with 100% and 0% on the layers from the bottom", "0.44 of the way from Γ to M, with 98% and 2% on the layers from the bottom"]}}, "bridge": {"sites": "midway between the hollows", "energy_over_the_first_hollow_meV_per_cell": {"r²SCAN+rVV10": 11.24, "LDA": 12.99, "HSE06-D3(BJ)": 21.42}, "spacing_A": {"r²SCAN+rVV10": 3.352, "LDA": 3.16}, "potential's_step_mV": {"r²SCAN+rVV10": 161.1, "LDA": 209.2, "HSE06-D3(BJ)": 136.3}, "upward_force_left_on_the_upper_layer_eV_per_A_per_cell": {"HSE06-D3(BJ)": -0.082}}, "eclipsed": {"sites": "AbC CaB", "energy_over_the_first_hollow_meV_per_cell": {"r²SCAN+rVV10": 61.91, "LDA": 56.19, "HSE06-D3(BJ)": 101.33}, "spacing_A": {"r²SCAN+rVV10": 3.866, "rev-vdW-DF2": 3.796, "optB86b-vdW": 3.788, "LDA": 3.736}, "potential's_step_mV": {"r²SCAN+rVV10": 82.1, "rev-vdW-DF2": 105.7, "optB86b-vdW": 107.9, "LDA": 107.2, "HSE06-D3(BJ)": 69.3}, "upward_force_left_on_the_upper_layer_eV_per_A_per_cell": {"HSE06-D3(BJ)": -0.072}}}, "sliding_between_the_hollows": {"change_in_the_step_from_the_first_to_the_second_mV": {"r²SCAN+rVV10": -58.5, "rev-vdW-DF2": -65.9, "optB86b-vdW": -64.6, "LDA": -92.4, "HSE06-D3(BJ)": -53.2}, "half_the_change_in_polarisation_pC_per_m": {"r²SCAN+rVV10": 0.259, "rev-vdW-DF2": 0.292, "optB86b-vdW": 0.286, "LDA": 0.409, "HSE06-D3(BJ)": 0.236}, "methods_agree_on_that_change's_sign": "yes", "methods_agree_on_the_lower_hollow": "too small to tell in some", "barrier_from_the_lower_hollow_meV_per_cell": {"r²SCAN+rVV10": 15.85, "LDA": 17.22}, "barrier_from_the_lower_hollow_meV_per_A2": {"r²SCAN+rVV10": 1.337, "LDA": 1.477}, "barrier_from_the_higher_hollow_meV_per_cell": {"r²SCAN+rVV10": 11.37, "LDA": 13.17}, "largest_shear_stress_out_of_the_lower_hollow_MPa": {"r²SCAN+rVV10": 296.0, "LDA": 329.0}}, "r²SCAN+rVV10_along_the_long_diagonal": {"shift_from_the_eclipsed_stacking_A": [0.0, 1.068, 2.137, 2.671, 3.205, 3.739, 4.273, 5.341], "energy_meV_per_cell": [61.91, 38.75, 0.0, 7.06, 11.24, 3.83, -4.49, 37.64], "spacing_A": [3.866, 3.596, 3.229, 3.299, 3.352, 3.297, 3.236, 3.593], "potential's_step_mV": [82.1, 122.0, 211.8, 186.0, 161.1, 152.5, 153.3, 112.7]}, "r²SCAN+rVV10_structure_in_the_second_hollow": {"cell_A": [[3.2048, -1.8503, 0.0], [3.2048, 1.8503, 0.0], [0.0, 0.0, 23.0]], "fractional_positions": {"Se": "0.0000 0.0000 0.3076; 0.6667 0.6667 0.4223", "Pt": "0.3333 0.3333 0.3650", "Br": "0.3333 0.3333 0.5630; 0.0000 0.0000 0.6924", "Zn": "0.6667 0.6667 0.6277"}}, "run_times": ["r²SCAN+rVV10 relaxation in VASP, 15 runs (3 to 6 atoms): 47 to 807 s each on 8 vCPUs (AMD EPYC, Intel Xeon).", "r²SCAN+rVV10 relaxation in VASP, 5 runs (6 atoms): 471 to 1,152 s each on 16 vCPUs (AMD EPYC).", "r²SCAN+rVV10 single point and bands in VASP, 2 runs (6 atoms): 159 to 215 s each on 16 vCPUs (AMD EPYC).", "r²SCAN+rVV10 single points in VASP, 2 runs (6 atoms): 1,033 to 1,036 s each on 8 vCPUs (AMD EPYC, Intel Xeon).", "rev-vdW-DF2 relaxation in VASP, 18 runs (3 to 6 atoms): 46 to 696 s each on 8 vCPUs (AMD EPYC, Intel Xeon).", "rev-vdW-DF2 single point and bands in VASP, 2 runs (6 atoms): 98 to 230 s each on 16 vCPUs (AMD EPYC, Intel Xeon).", "rev-vdW-DF2 single point and bands with spin–orbit coupling in VASP, 2 runs (6 atoms): 381 to 467 s each on 32 vCPUs (AMD EPYC).", "rev-vdW-DF2 single points in VASP, 2 runs (6 atoms): 465 to 509 s each on 8 vCPUs (AMD EPYC).", "optB86b-vdW relaxation in VASP, 18 runs (3 to 6 atoms): 47 to 1,182 s each on 8 vCPUs (AMD EPYC, Intel Xeon).", "optB86b-vdW single point and bands in VASP, 2 runs (6 atoms): 102 to 142 s each on 16 vCPUs (AMD EPYC, Intel Xeon).", "optB86b-vdW single points in VASP, 2 runs (6 atoms): 420 to 473 s each on 8 vCPUs (AMD EPYC).", "LDA relaxation in VASP, 18 runs (3 to 6 atoms): 24 to 1,269 s each on 8 vCPUs (AMD EPYC, Intel Xeon).", "LDA single point and bands in VASP, 2 runs (6 atoms): 48 to 83 s each on 16 vCPUs (AMD EPYC, Intel Xeon).", "LDA single points in VASP, 2 runs (6 atoms): 243 to 462 s each on 8 vCPUs (AMD EPYC, Intel Xeon).", "HSE06-D3(BJ) single point in VASP, 4 runs (6 atoms): 618 to 9,392 s each on 32 vCPUs (AMD EPYC, Intel Xeon).", "r²SCAN+rVV10 single points with spin in VASP, 2 runs (6 atoms): 547 to 793 s each on 8 vCPUs (AMD EPYC).", "r²SCAN+rVV10 single points of the layers, together and alone, in VASP, 2 runs (6 atoms): 464 to 537 s each on 8 vCPUs (AMD EPYC).", "r²SCAN+rVV10 relaxation in VASP (6 atoms): 377 s on 32 vCPUs (Intel Xeon)."]}